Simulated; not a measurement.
{"formula": "Ca2Mg3Ir2Ga", "space_group": "Cm", "property": "electric field gradients and quadrupole couplings", "method": {"name": "r²SCAN", "program": "dft", "known_error": "These runs use's own PAW data, which differ from the ground state's."}, "notes": ["The gradients are for atoms at rest. Vzz is the tensor's principal value of largest size. A coupling is the size of eQVzz/h, for the isotope's tabulated quadrupole moment Q (Stone, IAEA, INDC(NDS)-0833, 2021). A site's number counts its element's sites in the structure's order.", "Spin–orbit coupling is left out, which can move the gradients at and beside Ir. In our tests it moved some heavy elements' by next to nothing, and Bi's in Bi₂Se₃ by over half."], "caution": "Some of these results are doubtful; see the notes after them.", "structure": {"cell": {"a": 10.432, "b": 4.215, "c": 7.767, "beta": 91.33}, "sites": [["Ca", "2a", 0, 0, 0], ["Ca", "2a", 0.1171, 0, 0.5228], ["Mg", "2a", 0.3931, 0, 0.3147], ["Mg", "2a", 0.4019, 0, 0.6952], ["Mg", "2a", 0.7182, 0, 0.1935], ["Ir", "2a", 0.2804, 0, 0.989], ["Ir", "2a", 0.8242, 0, 0.5167], ["Ga", "2a", 0.7257, 0, 0.8165]], "relaxed_in": "r²SCAN", "starting_structure": "a calculated one from the Open Quantum Materials Database"}, "values": {"sites": {"Ca1": {"Vzz_1e21_V_per_m2": -3.92, "asymmetry": 0.95, "isotope": "43Ca", "quadrupole_coupling_size_MHz": 3.87, "highest_NQR_line_MHz": 0.749}, "Ca2": {"Vzz_1e21_V_per_m2": 3.81, "asymmetry": 0.69, "isotope": "43Ca", "quadrupole_coupling_size_MHz": 3.76, "highest_NQR_line_MHz": 0.764}, "Mg1": {"Vzz_1e21_V_per_m2": 1.71, "asymmetry": 0.57, "isotope": "25Mg", "quadrupole_coupling_size_MHz": 8.23, "highest_NQR_line_MHz": 2.34}, "Mg2": {"Vzz_1e21_V_per_m2": 1.82, "asymmetry": 0.25, "isotope": "25Mg", "quadrupole_coupling_size_MHz": 8.76, "highest_NQR_line_MHz": 2.59}, "Mg3": {"Vzz_1e21_V_per_m2": 1.7, "asymmetry": 0.72, "isotope": "25Mg", "quadrupole_coupling_size_MHz": 8.16, "highest_NQR_line_MHz": 2.26}, "Ir1": {"Vzz_1e21_V_per_m2": 7.94, "asymmetry": 0.19, "Vzz_axis": "at 89° to its shortest bond (to Ga)", "isotope": "191Ir", "quadrupole_coupling_size_MHz": 157, "highest_NQR_line_MHz": 78.8}, "Ir2": {"Vzz_1e21_V_per_m2": -6.89, "asymmetry": 0.58, "Vzz_axis": "at 15° to its shortest bond (to Ga)", "isotope": "191Ir", "quadrupole_coupling_size_MHz": 136, "highest_NQR_line_MHz": 71.7}, "Ga": {"Vzz_1e21_V_per_m2": 7.58, "asymmetry": 0.35, "isotope": "69Ga", "quadrupole_coupling_size_MHz": 31.3, "highest_NQR_line_MHz": 16.0}}}, "ground_state": {"method": "r²SCAN", "program": "dft", "energy_above_hull_meV_per_atom": 37, "magnetic_order": "none"}, "notes_on_the_results": {"notes": ["By Löwdin's projections in the DFT code, Ir1's d orbitals hold 8.52 electrons, and dxy + dx²−y² − (dxz + dyz)/2 − dz² is −0.10, with z along the axis of Vzz; Ir2's d orbitals hold 8.63 electrons, and dxy + dx²−y² − (dxz + dyz)/2 − dz² is +0.10, with z along the axis of Vzz. These counts move charge from anions to cations, so they compare only between sites with like neighbours, and to about 0.03 electron. A positive imbalance makes Vzz more positive, but uneven p orbitals, which aren't counted, often outweigh it.", "The gradient at Ir1 and Ir2 is less sure than the known error says.", "At Ca1, Ca2, Mg1, Mg2, Mg3 and Ga, a coarser mesh of k-points may change the gradient by up to a quarter, or by 0.04 × 10²¹ V/m² where it is small.", "Where the asymmetry is near 1, Vzz's sign and axis say little."]}, "run_times": {"this_property": ["r²SCAN single point with electric field gradients (8 atoms, 2,400 k-points): 48 s on 16 vCPUs (AMD EPYC).", "r²SCAN single point with electric field gradients on a coarser k-mesh as a check (8 atoms, 1,080 k-points): 2.7 min on 4 vCPUs (Intel Xeon).", "r²SCAN single point (8 atoms, 540 k-points): 20 s on 16 vCPUs (AMD EPYC).", "Together these used 29 vCPU-minutes."]}}